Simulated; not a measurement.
{"material": "amorphous SiO₂/largely crystalline HfO₂ with an oxide layer of La, at 10.9×10¹⁴ cations/cm²", "family": "thinner and thicker dipole layers between amorphous silica and largely crystalline hafnia", "design": {"dopant": "La", "codopant": null, "share": 50, "cations": 12}, "added_cations_1e14_per_cm2": {"La": 10.88}, "method": "Learned potentials made this structure. NEP89 quenched the two films, and PET-MAD relaxed them, and then, with every mass set to 25 u, melted the middle of the stack at 5000 K, held it at 3200 K for 4.5 ps, cooled it to 1400 K in 9 ps and then to 100 K, and relaxed it. r²SCAN at 500 eV (PAW, Γ point, dipole correction) then relaxed it for up to 12 steps, towards 0.12 eV/Å. Atoms tagged 0 stayed where the potentials put them, and those tagged 2 moved as one body. The undoped stacks' and crystalline oxides' values were calculated beforehand in the DFT code, with the same PAW files. A threshold shift is the vacuum step of a blank, which is the same stack with a layer of HfO₂, less this stack's. The blank's layer has as many cations as this one. What HSE06 adds to the blank is taken from a blank with eight. No cell was tested for whether bonds still join the silica to the hafnia.", "check_against_measurements": "At this dose the method failed its check. With La, Al and Y, mean shifts from the blank were 0.37 V off, where predicting no shift gives 0.29, though the three came out in the measured order. From the stack with no layer, which wasn't the check's zero, they were 0.20 V off. The measured values were interpolated or scaled from other doses, and the other elements and quantities are unchecked at this one. Measured with La alone, in other stacks: −55 mV for each 10¹⁴/cm² (Suarez-Segovia et al., IEEE Electron Device Letters), and −0.35 V from a cap of unknown dose (Sato et al., VLSI Symposium 2008).", "limits": "There is no silicon channel, gate metal or fixed charge, and the layer was put at the interface by hand. The potentials have no explicit long-range electrostatics. PET-MAD's energies favour large dipoles more than r²SCAN's do, so it probably exaggerates differences between layers. The slab's free faces can set its gap. The melt's height is fixed by an assumed volume for each oxide, which the added thickness mostly repeats.", "note": "This is one small glass. Its step scatters from glass to glass by 0.6 to 1.2 V, depending on the layer, so only the mean of many is a prediction. A state's shares are as the DFT code divides it among the atoms, and another division would give other shares.", "zero_of_the_shifts": "The blank only adds HfO₂ to HfO₂, which should shift nothing, yet its vacuum step lies 0.41 ± 0.05 V from that of the stack with no layer, for an unknown cause. So the zero of these shifts is unsure by about that much, and those from the blank were mostly more negative than the measured ones.", "threshold_shift_of_all_cells_V": {"mean": -0.911, "standard_error": 0.063, "cells": 128, "mean_from_the_stack_with_no_layer": -0.501}, "r2SCAN": {"vacuum_step_hafnia_less_silica_eV": -0.662, "slab_gap_eV": 4.141, "highest_filled_state_shares": {"O": 0.94, "Si": 0.0, "Hf": 0.01, "La": 0.05}, "lowest_empty_state_shares": {"O": 0.31, "Si": 0.03, "Hf": 0.01, "La": 0.65}, "threshold_shift_V": -0.677, "largest_force_left_eV_per_angstrom": 0.087, "dopants": {"La": {"effective_coordination_number": 5.56, "oxygen_bond_angstrom": 2.431, "share_of_its_oxygens_on_Si": 0.55, "share_of_its_oxygens_on_Hf": 0.5}}, "Si_O_Si_bridges": 38, "oxygens_on_one_Si": 20, "O_O_bonds": 0}, "structure_from_the_learned_potentials": {"cell_angstrom": [10.5, 10.5, 31.0], "elements": "O O O O O O O O O O Si O O Si O Si O Si Si Si O O Si O Si Si O O O O O O O O O Si Si Si Si O O O O Si Si Si Si O O O O O O Si O Si Si Si O Si Si O O O Si O O O O O O O Hf O O Hf O O O Hf Hf O Hf O Hf Hf Hf Hf O Hf O O Hf O O O Hf Hf Hf O O O O O O O O O O O O Hf Hf O Hf Hf O O O Hf O O Hf O O O O O Hf O O O O O O Hf O O Hf O O O O Hf La O O La La La O La O O La O O O La O O La O La O La O O O O O La O La", "tags": "000000101001100110010111001110000001011111110011010100101011101010111111111211222211112211212122112222211112221211221211111121212122122122112222111111111111111111111111111111", "positions_angstrom": [[5.554, 1.892, 6.205], [6.562, 4.452, 5.697], [10.26, 9.547, 7.642], [0.335, 1.472, 8.761], [4.855, 10.169, 7.57], [3.696, 0.195, 5.229], [6.692, 5.598, 10.193], [0.95, 10.071, 5.316], [1.607, 2.884, 11.991], [6.982, 8.707, 7.67], [5.445, 3.518, 6.499], [5.399, 10.371, 12.468], [7.592, 9.154, 11.87], [2.313, 3.588, 6.133], [0.058, 5.784, 7.908], [3.458, 7.613, 9.66], [3.88, 6.768, 10.98], [0.138, 5.9, 6.294], [1.889, 1.726, 8.365], [2.327, 1.815, 12.987], [4.656, 7.613, 8.475], [2.069, 7.046, 9.06], [3.715, 6.231, 12.515], [8.806, 0.485, 9.488], [2.177, 0.62, 5.689], [10.296, 10.442, 8.971], [9.142, 3.011, 14.058], [3.219, 9.155, 10.178], [9.134, 2.398, 11.437], [8.821, 9.131, 5.612], [3.919, 3.954, 6.041], [5.776, 3.847, 8.089], [0.394, 7.495, 5.944], [2.238, 0.575, 7.297], [6.264, 9.827, 5.429], [6.431, 10.151, 11.268], [7.304, 8.705, 6.057], [9.722, 8.101, 15.108], [0.71, 6.164, 9.347], [1.268, 4.826, 10.161], [0.775, 9.9, 10.153], [7.839, 3.288, 9.373], [0.695, 7.918, 14.433], [7.744, 2.568, 14.886], [7.601, 5.665, 6.139], [6.919, 4.729, 8.893], [9.072, 3.605, 12.542], [3.546, 7.339, 13.671], [7.612, 5.646, 7.762], [7.038, 1.524, 13.858], [9.173, 5.46, 5.693], [1.943, 10.129, 21.56], [2.057, 3.175, 7.68], [10.387, 9.056, 6.1], [2.402, 0.371, 12.111], [5.102, 0.3, 6.085], [6.678, 1.349, 18.36], [5.566, 8.991, 8.435], [4.941, 5.252, 12.926], [2.29, 10.425, 10.532], [8.227, 1.898, 10.15], [7.103, 7.134, 5.602], [9.968, 7.649, 16.691], [1.957, 2.213, 5.266], [1.274, 4.444, 11.724], [1.336, 4.87, 5.783], [5.895, 9.445, 9.924], [0.018, 4.706, 15.961], [6.521, 3.662, 14.946], [10.086, 6.856, 10.264], [6.85, 1.251, 10.832], [7.724, 4.469, 12.449], [3.46, 5.761, 21.516], [2.302, 3.333, 17.096], [1.591, 4.943, 21.092], [1.331, 7.248, 24.239], [5.7, 2.556, 17.878], [8.262, 6.853, 21.996], [8.331, 5.882, 25.715], [10.081, 4.583, 25.344], [4.834, 1.999, 24.242], [4.834, 5.88, 25.711], [10.343, 5.972, 21.472], [8.34, 9.575, 21.562], [1.785, 4.182, 18.928], [9.009, 2.678, 20.407], [6.579, 9.832, 25.341], [6.584, 4.586, 25.342], [5.677, 9.27, 21.094], [7.244, 8.044, 20.598], [6.58, 8.359, 23.949], [3.979, 0.327, 15.944], [1.33, 1.997, 24.243], [0.095, 9.401, 19.808], [1.33, 8.688, 25.764], [8.329, 0.63, 25.718], [5.252, 5.887, 18.265], [10.422, 9.662, 21.785], [10.079, 9.834, 25.342], [3.082, 3.109, 23.957], [10.081, 3.109, 23.956], [8.328, 8.689, 25.761], [4.835, 3.439, 25.768], [2.433, 2.391, 19.724], [2.862, 8.38, 16.504], [4.561, 7.317, 22.185], [4.988, 4.529, 21.881], [4.828, 0.63, 25.714], [10.081, 8.359, 23.952], [3.081, 8.36, 23.952], [8.157, 1.818, 22.102], [8.331, 7.247, 24.236], [4.725, 9.288, 17.076], [6.079, 0.925, 19.816], [4.83, 7.248, 24.237], [3.082, 4.583, 25.344], [10.314, 3.646, 19.004], [1.332, 5.878, 25.712], [2.907, 7.391, 20.346], [6.997, 5.01, 21.664], [10.122, 6.583, 19.66], [0.845, 7.646, 22.113], [1.494, 0.652, 19.628], [3.79, 4.928, 19.479], [8.332, 3.44, 25.768], [7.06, 3.528, 20.305], [10.078, 5.83, 23.756], [0.68, 0.618, 17.8], [8.331, 1.997, 24.243], [5.011, 1.556, 22.164], [1.33, 3.437, 25.771], [3.074, 0.581, 23.757], [8.46, 7.375, 14.296], [3.081, 5.832, 23.757], [10.077, 0.581, 23.758], [3.613, 9.016, 21.166], [4.831, 8.688, 25.765], [6.578, 0.582, 23.757], [6.686, 0.481, 21.721], [4.365, 5.378, 16.446], [1.328, 0.629, 25.716], [6.583, 5.832, 23.754], [6.584, 3.11, 23.954], [3.08, 9.835, 25.342], [4.689, 2.761, 20.278], [5.672, 8.427, 15.588], [10.448, 1.237, 20.889], [0.25, 2.401, 16.127], [8.254, 6.765, 11.51], [1.57, 8.004, 18.552], [8.358, 1.978, 16.225], [6.137, 6.063, 15.018], [3.764, 2.415, 13.448], [1.558, 1.38, 14.332], [9.207, 5.654, 17.757], [6.491, 0.032, 17.394], [6.44, 6.183, 20.134], [4.909, 7.756, 18.372], [5.752, 2.992, 12.43], [8.255, 1.536, 18.803], [6.938, 5.74, 17.201], [7.056, 9.728, 14.206], [9.232, 9.663, 15.278], [2.613, 9.423, 14.466], [10.277, 4.688, 12.328], [1.904, 5.95, 15.595], [3.182, 9.894, 19.299], [9.043, 4.39, 21.558], [1.592, 5.873, 17.863], [7.926, 8.318, 18.857], [2.722, 1.284, 9.708], [4.256, 2.63, 16.039], [2.299, 5.349, 12.599], [9.042, 9.916, 17.746]]}, "structure_after_r2SCAN": {"cell_angstrom": [10.5, 10.5, 31.0], "elements": "O O O O O O O O O O Si O O Si O Si O Si Si Si O O Si O Si Si O O O O O O O O O Si Si Si Si O O O O Si Si Si Si O O O O O O Si O Si Si Si O Si Si O O O Si O O O O O O O Hf O O Hf O O O Hf Hf O Hf O Hf Hf Hf Hf O Hf O O Hf O O O Hf Hf Hf O O O O O O O O O O O O Hf Hf O Hf Hf O O O Hf O O Hf O O O O O Hf O O O O O O Hf O O Hf O O O O Hf La O O La La La O La O O La O O O La O O La O La O La O O O O O La O La", "tags": "000000101001100110010111001110000001011111110011010100101011101010111111111211222211112211212122112222211112221211221211111121212122122122112222111111111111111111111111111111", "positions_angstrom": [[5.554, 1.892, 6.205], [6.562, 4.452, 5.697], [10.26, 9.547, 7.642], [0.335, 1.472, 8.761], [4.855, 10.169, 7.57], [3.696, 0.195, 5.229], [6.688, 5.61, 10.172], [0.95, 10.071, 5.316], [1.543, 2.806, 11.878], [6.982, 8.707, 7.67], [5.445, 3.518, 6.499], [5.323, 10.281, 12.426], [7.581, 9.141, 11.874], [2.313, 3.588, 6.133], [0.058, 5.784, 7.908], [3.436, 7.586, 9.604], [3.808, 6.672, 10.879], [0.138, 5.9, 6.294], [1.889, 1.726, 8.365], [2.282, 1.763, 12.892], [4.656, 7.613, 8.475], [2.053, 7.054, 8.971], [3.675, 6.126, 12.4], [8.801, 0.465, 9.455], [2.177, 0.62, 5.689], [10.296, 10.442, 8.971], [9.074, 2.955, 13.978], [3.225, 9.116, 10.151], [9.11, 2.357, 11.39], [8.821, 9.131, 5.612], [3.919, 3.954, 6.041], [5.776, 3.847, 8.089], [0.394, 7.495, 5.944], [2.238, 0.575, 7.297], [6.264, 9.827, 5.429], [6.408, 10.108, 11.274], [7.304, 8.705, 6.057], [9.706, 7.951, 14.886], [0.718, 6.173, 9.332], [1.265, 4.809, 10.1], [0.782, 9.879, 10.124], [7.81, 3.265, 9.36], [0.655, 7.799, 14.165], [7.65, 2.467, 14.718], [7.601, 5.665, 6.139], [6.919, 4.729, 8.893], [9.025, 3.574, 12.478], [3.561, 7.233, 13.549], [7.612, 5.646, 7.762], [7.022, 1.44, 13.636], [9.173, 5.46, 5.693], [1.952, 9.819, 21.254], [2.057, 3.175, 7.68], [10.387, 9.056, 6.1], [2.387, 0.315, 12.055], [5.102, 0.3, 6.085], [6.713, 1.108, 18.035], [5.566, 8.991, 8.435], [4.903, 5.146, 12.748], [2.302, 10.385, 10.484], [8.197, 1.86, 10.119], [7.103, 7.134, 5.602], [10.002, 7.448, 16.447], [1.957, 2.213, 5.266], [1.23, 4.376, 11.647], [1.336, 4.87, 5.783], [5.899, 9.415, 9.917], [-0.021, 4.54, 15.743], [6.403, 3.526, 14.751], [10.13, 6.883, 10.262], [6.821, 1.196, 10.779], [7.689, 4.448, 12.38], [3.463, 5.467, 21.217], [2.244, 3.138, 16.838], [1.58, 4.661, 20.804], [1.338, 6.941, 23.926], [5.707, 2.311, 17.602], [8.259, 6.549, 21.719], [8.337, 5.575, 25.401], [10.088, 4.276, 25.03], [4.84, 1.692, 23.929], [4.84, 5.572, 25.398], [10.333, 5.688, 21.197], [8.346, 9.276, 21.261], [1.769, 3.938, 18.682], [9.042, 2.398, 20.131], [6.586, 9.525, 25.028], [6.59, 4.279, 25.028], [5.682, 8.991, 20.823], [7.221, 7.734, 20.336], [6.586, 8.052, 23.636], [4.026, 0.117, 15.71], [1.337, 1.69, 23.93], [0.075, 9.157, 19.541], [1.336, 8.381, 25.451], [8.336, 0.323, 25.405], [5.234, 5.662, 18.01], [10.418, 9.385, 21.515], [10.086, 9.526, 25.029], [3.088, 2.802, 23.644], [10.088, 2.802, 23.642], [8.334, 8.382, 25.448], [4.841, 3.132, 25.455], [2.446, 2.13, 19.436], [2.835, 8.204, 16.316], [4.589, 7.011, 21.87], [4.989, 4.226, 21.593], [4.834, 0.323, 25.4], [10.088, 8.052, 23.638], [3.088, 8.053, 23.638], [8.18, 1.507, 21.801], [8.337, 6.94, 23.923], [4.654, 9.078, 16.938], [6.094, 0.627, 19.479], [4.837, 6.941, 23.924], [3.089, 4.276, 25.031], [10.301, 3.378, 18.678], [1.338, 5.571, 25.399], [2.889, 7.109, 20.072], [6.995, 4.695, 21.381], [10.089, 6.332, 19.412], [0.859, 7.345, 21.824], [1.524, 0.393, 19.369], [3.796, 4.657, 19.205], [8.338, 3.133, 25.455], [7.075, 3.21, 20.035], [10.085, 5.523, 23.443], [0.697, 0.359, 17.559], [8.338, 1.69, 23.93], [5.013, 1.252, 21.846], [1.337, 3.13, 25.458], [3.08, 0.274, 23.444], [8.427, 7.23, 14.102], [3.088, 5.525, 23.444], [10.083, 0.274, 23.445], [3.63, 8.721, 20.864], [4.837, 8.38, 25.452], [6.585, 0.274, 23.444], [6.686, 0.198, 21.396], [4.31, 5.202, 16.217], [1.334, 0.322, 25.403], [6.589, 5.524, 23.441], [6.59, 2.803, 23.641], [3.086, 9.528, 25.029], [4.712, 2.485, 19.964], [5.617, 8.22, 15.45], [10.496, 0.99, 20.636], [0.142, 2.22, 16.021], [8.284, 6.778, 11.52], [1.532, 7.761, 18.311], [8.2, 1.843, 16.068], [6.095, 5.947, 14.799], [3.72, 2.38, 13.296], [1.537, 1.333, 14.244], [9.172, 5.45, 17.503], [6.539, -0.217, 17.074], [6.451, 5.862, 19.851], [4.92, 7.53, 18.205], [5.716, 2.955, 12.264], [8.281, 1.258, 18.549], [6.907, 5.536, 16.943], [6.957, 9.697, 14.244], [9.208, 9.502, 15.12], [2.604, 9.294, 14.28], [10.243, 4.639, 12.256], [1.858, 5.76, 15.375], [3.241, 9.645, 19.002], [9.054, 4.095, 21.27], [1.566, 5.634, 17.651], [7.914, 7.985, 18.601], [2.743, 1.253, 9.678], [4.186, 2.458, 15.812], [2.264, 5.249, 12.544], [9.047, 9.631, 17.575]]}, "run_times": ["melt and quench of 2 cells with the learned potential PET-MAD, 64 runs (174 atoms): 2,395 to 6,739 s each on 4 vCPUs (AMD EPYC, Intel Xeon).", "r²SCAN relaxation, 128 runs (174 atoms): 139 to 1,175 s each on 16 vCPUs (AMD EPYC, Intel Xeon).", "HSE06 single point, 4 runs (174 atoms): 492 to 1,382 s each on 16 vCPUs (AMD EPYC, Intel Xeon)."]}